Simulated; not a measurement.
{"formula": "CsInAl2Br8", "space_group": "R-3", "property": "effective masses", "method": {"name": "r²SCAN+rVV10 without spin–orbit coupling or phonons, as the bare bands' conductivity masses, averaged over each edge's carriers at 300 K", "program": "The DFT code and BoltzTraP2 26.3.1", "known_error": "We have no test on bands as narrow as its holes', whose masses depend strongly on the functional, and whose real carriers often hop as small polarons, while in our tests the electrons' masses of 12 semiconductors were 8% off HSE06's."}, "notes": ["A carrier's mass is the harmonic mean over directions.", "The distance to the next band is the least at one k-point, among the states within 0.1 eV of the edge.", "Spin–orbit coupling on its heavy atoms can change the masses markedly.", "Coordinates of k are in the reciprocal axes of the conventional cell.", "The remaining notes are on the crystal's structure and ground state.", "The gap of a halide in r²SCAN+rVV10 is typically 25 to 35% too narrow, by our tests."], "structure": {"cell": {"a": 7.019, "c": 29.383}, "sites": [["Cs", "3a", 0, 0, 0], ["In", "3b", 0, 0, 0.5], ["Al", "6c", 0, 0, 0.2563], ["Br", "6c", 0, 0, 0.3347], ["Br", "18f", -0.0009, 0.3878, 0.437]], "relaxed_in": "r²SCAN+rVV10", "starting_structure": "a calculated one from the Alexandria database"}, "values": {"electron_mass_mₑ": 0.52, "electron_masses_by_direction_mₑ": {"in the ab plane": 0.46, "along c": 0.73}, "electron_density_of_states_mass_mₑ": 0.51, "effective_density_of_conduction_states_at_300_K_per_cm3": 9.2e+18, "conduction_bottom_at": "zone-boundary point k = (0, 0, 1.5)", "distance_to_the_next_conduction_band_eV": 0.58, "hole_mass_mₑ": 4.4, "hole_masses_by_direction_mₑ": {"in the ab plane": 3.1, "along c": 35}, "hole_density_of_states_mass_mₑ": 11, "effective_density_of_valence_states_at_300_K_per_cm3": 9.3e+20, "valence_top_at": "near k = (0.14, 0.14, 0.25)", "distance_to_the_next_valence_band_eV": 0.86}, "ground_state": {"method": "r²SCAN+rVV10", "program": "dft", "energy_above_hull_meV_per_atom": 8, "magnetic_order": "none"}, "run_times": {"this_property": ["r²SCAN+rVV10 single point with band energies, 5 runs (12 atoms, 25 k-points): from 8 s (bands at 186 k-points) to 22 s (bands at 320 k-points) on 16 vCPUs, summing to 66 s.", "r²SCAN+rVV10 single point with band energies (12 atoms, 25 k-points, bands at 1 k-point): 6 s on 4 vCPUs (Intel Xeon).", "BoltzTraP2, band interpolation and Boltzmann transport (12 atoms, 3 bands, 436 irreducible k-points): 3 s on 4 vCPUs (AMD EPYC).", "Together these used 18 vCPU-minutes."]}}